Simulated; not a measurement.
{"formula": "YPdPtAl", "space_group": "P-3m1", "property": "Bader charges", "method": {"name": "r²SCAN, with Bader's analysis of the density", "program": "our DFT code", "known_error": "In our tests on over 100 crystals, our DFT code's and VASP's mean charges of an element differed by 0.01 e in the median, and by about 0.3 e at most, in perchlorates, where our DFT code's match a calculation with all the electrons."}, "notes": ["Sites are numbered by element in the order of the structure's list, and are given only where an element's atoms differ by 0.05 e or more.", "A Bader charge is not an oxidation state: in a salt it's usually smaller, and in an alloy it also counts how the atoms share the space.", "Our own script averages the atoms' charges, and gives any maximum of the density on a bond between two like atoms of a non-metal or metalloid to those atoms.", "Electrons between the atoms, as in an electride, count as an atom's unless the density has a maximum there.", "The values leave out spin–orbit coupling."], "structure": {"cell": {"a": 4.326, "c": 9.221}, "sites": [["Y", "2d", "1/3", "2/3", 0.2471], ["Pd", "2d", "1/3", "2/3", 0.5769], ["Pt", "2d", "1/3", "2/3", 0.9177], ["Al", "1a", 0, 0, 0], ["Al", "1b", 0, 0, 0.5]], "relaxed_in": "r²SCAN", "starting_structure": "a calculated one from the Open Quantum Materials Database"}, "values": {"mean_charges_e": {"Y": 1.8, "Pd": -1.51, "Pt": -1.96, "Al": 1.67}, "charges_of_unlike_sites_e": {"Al1": 1.87, "Al2": 1.47}, "mean_basin_volumes_Å3": {"Y": 14.6, "Pd": 24.1, "Pt": 27.1, "Al": 8.8}}, "ground_state": {"method": "r²SCAN", "program": "our DFT code", "energy_above_hull_meV_per_atom": 26, "magnetic_order": "none"}, "run_times": {"this_property": ["Our DFT code, r²SCAN single point with Bader charges (8 atoms, 882 k-points): 24 s on 4 vCPUs (AMD EPYC)."]}}